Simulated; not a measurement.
{"formula": "CsICl6", "space_group": "C2/c", "property": "spin–orbit splittings at the band edges", "method": {"name": "r²SCAN with spin–orbit coupling", "program": "dft", "known_error": "In our tests on 11 semiconductors with no atom heavier than tellurium, r²SCAN's split-off energies were typically 5% under the measured ones (in Carrier and Wei, arXiv:cond-mat/0403409), while its gaps are usually too narrow, and its spin splittings have had only one test against measurement (Sakano et al., arXiv:1205.3005)."}, "notes": ["The bands, and so the gap, were made self-consistent with spin–orbit coupling, with no atom moved.", "The crystal has an inversion, which with time reversal keeps every level twofold, so no band's spins are split.", "Coordinates of k are in the reciprocal axes of the conventional cell.", "The remaining notes are on the crystal's structure and ground state.", "The gap of a halide in r²SCAN+rVV10 is typically 25 to 35% too narrow, by our tests.", "With spin–orbit coupling a gap in r²SCAN+rVV10 is usually too narrow, so it needn't be nearer the real one than the gap without."], "caution": "The crystal's structure or ground state is in some doubt; see the notes after the results.", "values": {"r²SCAN_gap_without_the_coupling_eV": 2.51, "r²SCAN_gap_with_the_coupling_eV": 2.2, "valence_top_at": "zone-boundary point k = (1, 0, 0)", "conduction_bottom_at": "Γ", "valence_spin_splitting_meV": 0, "valence_spin_splitting_coefficient_α_eV_Å": 0, "conduction_spin_splitting_meV": 0, "conduction_spin_splitting_coefficient_α_eV_Å": 0}, "structure": {"cell": {"a": 12.303, "b": 6.361, "c": 12.362, "beta": 101.4}, "sites": [["Cs", "4e", 0, 0.1044, 0.25], ["I", "4c", 0.25, 0.25, 0], ["Cl", "8f", 0.0727, 0.3936, 0.891], ["Cl", "8f", 0.1477, 0.0701, 0.5385], ["Cl", "8f", 0.2129, 0.4215, 0.1708]], "relaxed_in": "r²SCAN+rVV10", "starting_structure": "a guess, made by putting other elements into another crystal's structure, and relaxing or resizing it with learned potentials"}, "ground_state": {"method": "r²SCAN+rVV10", "program": "dft", "energy_above_hull_meV_per_atom": 0, "magnetic_order": "none"}, "notes_on_the_results": {"notes": ["Without the coupling, neither edge is a threefold level that lies clear of the other bands, so no split-off energy is given.", "The remaining notes are on the crystal's structure and ground state.", "Learned potentials relaxed some other structures of this formula and put them higher, and DFT didn't calculate them, so one may still be lower."]}, "run_times": {"this_property": ["r²SCAN single point (16 atoms, 24 k-points): 11 s on 4 vCPUs (Intel Xeon).", "r²SCAN single point (16 atoms, 80 k-points): 11 s on 16 vCPUs (Intel Xeon).", "r²SCAN single point with band energies (16 atoms, 24 k-points, bands at 63 k-points): 16 s on 16 vCPUs (Intel Xeon).", "r²SCAN single point with band energies (16 atoms, 24 k-points, bands at 10 k-points): 15 s on 4 vCPUs (Intel Xeon).", "r²SCAN+SOC single point with band energies (16 atoms, 24 k-points, with a search for the band edges over many further k-points): 15 s on 16 vCPUs (Intel Xeon).", "Together these used 13 vCPU-minutes."]}}